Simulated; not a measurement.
{"formula": "Sr5Al2As6", "space_group": "Pbam", "property": "electric field gradients and quadrupole couplings", "method": {"name": "r²SCAN+rVV10", "program": "dft", "known_error": "In our tests on 74 crystals, 83 quadrupole couplings of various elements lay typically 10% from the measured ones, and within 25% four times in five, though small ones can be far off."}, "notes": ["The gradients are for atoms at rest. Vzz is the tensor's principal value of largest size. A coupling is the size of eQVzz/h, for the isotope's tabulated quadrupole moment Q (Stone, IAEA, INDC(NDS)-0833, 2021). A site's number counts its element's sites in the structure's order."], "caution": "The crystal's structure or ground state is in some doubt; see the notes after the results.", "structure": {"cell": {"a": 11.975, "b": 13.699, "c": 4.267}, "sites": [["Sr", "2a", 0, 0, 0], ["Sr", "4g", 0.0879, 0.2535, 0], ["Sr", "4g", 0.1747, 0.5118, 0], ["Al", "4h", 0.1741, 0.7094, 0.5], ["As", "4g", 0.1607, 0.8096, 0], ["As", "4h", 0.0097, 0.4085, 0.5], ["As", "4h", 0.1613, 0.1005, 0.5]], "relaxed_in": "r²SCAN+rVV10", "starting_structure": "a calculated one from the Alexandria database"}, "values": {"sites": {"Sr1": {"Vzz_1e21_V_per_m2": -2.55, "asymmetry": 0.46, "isotope": "87Sr", "quadrupole_coupling_size_MHz": 18.8, "highest_NQR_line_MHz": 3.07}, "Sr2": {"Vzz_1e21_V_per_m2": -3.04, "asymmetry": 0.17, "isotope": "87Sr", "quadrupole_coupling_size_MHz": 22.4, "highest_NQR_line_MHz": 3.73}, "Sr3": {"Vzz_1e21_V_per_m2": 4.56, "asymmetry": 0.29, "isotope": "87Sr", "quadrupole_coupling_size_MHz": 33.6, "highest_NQR_line_MHz": 5.56}, "Al": {"Vzz_1e21_V_per_m2": 2.26, "asymmetry": 0.0, "isotope": "27Al", "quadrupole_coupling_size_MHz": 8.0, "highest_NQR_line_MHz": 2.4}, "As1": {"Vzz_1e21_V_per_m2": -15.2, "asymmetry": 0.58, "Vzz_axis": "at 83° to its shortest bond (to Al)", "isotope": "75As", "quadrupole_coupling_size_MHz": 114, "highest_NQR_line_MHz": 60.3}, "As2": {"Vzz_1e21_V_per_m2": 30.3, "asymmetry": 0.56, "Vzz_axis": "along b (towards a neighbouring As)", "isotope": "75As", "quadrupole_coupling_size_MHz": 228, "highest_NQR_line_MHz": 120}, "As3": {"Vzz_1e21_V_per_m2": 11.1, "asymmetry": 0.54, "Vzz_axis": "towards a neighbouring Al", "isotope": "75As", "quadrupole_coupling_size_MHz": 83.5, "highest_NQR_line_MHz": 43.7}}}, "ground_state": {"method": "r²SCAN+rVV10", "program": "dft", "energy_above_hull_meV_per_atom": 19, "magnetic_order": "none"}, "notes_on_the_results": {"notes": ["By Löwdin's projections, As1's p orbital along the axis of Vzz holds 1.47 electrons, and the two across it 1.23 each on average; As2's p orbital along the axis of Vzz holds 0.94 electrons, and the two across it 1.41 each on average; As3's p orbital along the axis of Vzz holds 1.22 electrons, and the two across it 1.41 each on average. These counts move charge from anions to cations, so they compare only between sites with like neighbours, and to about 0.03 electron. In our tests such counts followed large changes of a gradient, but not always those of about 10%.", "The remaining notes are on the crystal's structure and ground state.", "In r²SCAN+rVV10, a gap as narrow as this crystal's is often half the real one, or less."]}, "run_times": {"this_property": ["r²SCAN+rVV10 single point with electric field gradients (26 atoms, 56 k-points): 18 s on 16 vCPUs (AMD EPYC).", "r²SCAN+rVV10 single point (26 atoms, 56 k-points): 34 s on 16 vCPUs (AMD EPYC).", "Together these used 14 vCPU-minutes."]}}